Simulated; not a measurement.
{"material": "amorphous Hf₈₇Si₁₃ oxide", "family": "amorphous high-κ oxides", "design": {"base": "Hf", "second": "Si", "second_percent": 13, "third": null, "third_percent": 0, "fourth": null, "fourth_percent": 0, "nitrogen": 0}, "nominal_atomic_percent": {"Hf": 29.0, "O": 66.67, "Si": 4.33}, "method": "The learned potential PET-MAD-S 1.6 cooled 6 melts of about 100 atoms (starting temperature 4100 to 4500 K) at 91 to 99 K/ps, with its pressure corrected to DFT's, to 45% of their starting temperature, and then to 300 K in a few ps. r²SCAN+rVV10 then relaxed each glass's atoms and volume at 0 K. Springs kept the hot anions from pairing. So fast a quench leaves more disorder than a real glass has, and the composition may really crystallise or unmix. VASP then calculated the cells in r²SCAN+rVV10 at one k-point, without spin. A cell counts as relaxed if no force is over 0.15 eV/Å. A learned potential proposes how the ions follow a strain or a field, and directions in which it slides are pinned. That can leave one cell's modulus a fifth too high. The moduli are Voigt's averages, an upper bound. Neighbours are counted within 1.32 times the cation's usual distance to its three nearest anions, and their means are over the cations. The mean bond length averages each kind of bond's median. The formation energy is from the elements' crystals and molecules, whose runs had their own cutoff and k-meshes, with no correction. The electrons' responses are plain r²SCAN's. The spectrum is of independent electrons on a finer mesh, with the empty bands raised by HSE06's shift. Tauc's line is fitted where α is 30,000 to 200,000 per cm, and no gap is given where it ends well below the cells' lowest transitions. The index is at 633 nm, from ε∞ in a finite field, with that spectrum's dispersion.", "check_against_measurements": {"summary": "Against measurements on dense films and bulk glasses of oxides and oxynitrides, this method's mean error, and its root-mean-square error in a change, were: density 1% low and 5% (45 cases); Young's modulus 18% low and 21% (29 cases); index 1% high and 3% (34 cases); dielectric constant κ 3% low and 37% (76 cases); Tauc gap 13% low and 23% (31 cases, and 1 with no value). Over amorphous materials of all sorts, they were 1% high and 2% for 50 bond lengths, and 1% high and 13% for 53 coordination numbers. No formation energy or thermal conductivity was compared.", "properties": {"density": {"bar": "met", "least_change_taken_as_resolved": "12%"}, "Young's modulus": {"bar": "missed, with an error in a change of 21% (23% among films), against a bar of 11% and 64% for predicting no change", "least_change_taken_as_resolved": "26%"}, "refractive index": {"bar": "missed, with an error in a change of 4.1% among films, against a bar of 3.5% and 19% for predicting no change", "least_change_taken_as_resolved": "7%"}, "dielectric constant κ": {"bar": "missed, with an error in a change of 37% (45% among films), against a bar of 15% and 90% for predicting no change", "least_change_taken_as_resolved": "57%"}, "Tauc gap": {"bar": "missed, with an error in a change of 23%, against a bar of 9% and 39% for predicting no change", "least_change_taken_as_resolved": "26%"}, "mean bond length": {"bar": "missed, with an error in a change of 2.7% among films, against a bar of 2% and 22% for predicting no change", "least_change_taken_as_resolved": "4%"}, "mean coordination number": {"bar": "missed, with an error in a change of 13% (15% among films), against a bar of 10% and 69% for predicting no change", "least_change_taken_as_resolved": "17%"}}}, "density_g_per_cm3": {"mean": 8.692, "standard_error": 0.106, "cells": 6}, "youngs_modulus_gpa": {"mean": 142.092, "standard_error": 7.83, "cells": 6}, "refractive_index": {"mean": 2.036, "standard_error": 0.011, "cells": 4}, "static_dielectric_constant": {"mean": 17.3, "standard_error": 0.716, "cells": 4}, "tauc_gap_ev": {"mean": 5.591, "standard_error": 0.056, "cells": 4}, "mean_coordination": {"mean": 6.105, "standard_error": 0.067, "cells": 6}, "mean_bond_length_angstrom": {"mean": 2.066, "standard_error": 0.003, "cells": 6}, "formation_energy_ev_per_atom": {"mean": -3.624, "standard_error": 0.008, "cells": 6}, "reuss_lower_bound_on_youngs_modulus_gpa": 132.527, "neighbours": {"Hf": {"O": {"number": 6.414, "median_distance_angstrom": 2.107}}, "O": {"Hf": {"number": 2.79, "median_distance_angstrom": 2.107}, "Si": {"number": 0.262, "median_distance_angstrom": 1.631}}, "Si": {"O": {"number": 4.038, "median_distance_angstrom": 1.631}}}, "spectrum": {"note": "Near and below the gap it includes the defect states that so fast a quench leaves.", "photon_energy_ev": [4.6, 5.1, 5.6, 6.1, 6.6, 7.1, 7.6, 8.1, 8.6], "epsilon_2": [0.0, 0.001, 0.044, 0.356, 1.261, 2.694, 3.972, 4.75, 5.054]}, "notes_on_the_results": {"remarks": ["HSE06's highest filled and lowest empty levels at Γ, which may be a defect's, lie 5.52, 5.32, 5.48, 5.16 eV apart in the cells. It puts the six levels on each side of the gap 1.12 eV further apart, on average, than r²SCAN does.", "Tauc's line is fitted to the cells' mean r²SCAN spectrum of independent electrons, raised by that much, where α is 30,000 to 200,000 cm⁻¹. α first reaches 10,000 cm⁻¹ at 5.75 eV and 100,000 cm⁻¹ at 6.40 eV.", "The cells' own indices are 2.021, 2.040, 2.020, 2.065, and those cells' mean density is 8.679 g/cm³."]}, "run_times": ["melt and quench on the learned potential PET-MAD-S 1.6 (with VASP's single points, to correct its pressure), 6 runs (99 to 102 atoms): 3,299 to 7,846 s each on 4 vCPUs (AMD EPYC, Intel Xeon).", "r²SCAN+rVV10 relaxation in VASP, 6 runs (99 to 102 atoms): 262 to 2,889 s each on 16 vCPUs (AMD EPYC, Intel Xeon).", "r²SCAN response to a field in VASP, 4 runs (99 to 102 atoms): 1,080 to 2,106 s each on 16 vCPUs (AMD EPYC, Intel Xeon).", "r²SCAN+rVV10 force constants in VASP, 4 runs (99 to 102 atoms): 465 to 828 s each on 16 vCPUs (AMD EPYC, Intel Xeon).", "r²SCAN+rVV10 elastic constants in VASP, 6 runs (99 to 102 atoms): 821 to 1,371 s each on 16 vCPUs (AMD EPYC, Intel Xeon).", "HSE06 levels in VASP, 4 runs (99 to 102 atoms): 120 to 216 s each on 16 vCPUs (AMD EPYC, Intel Xeon).", "r²SCAN optical spectrum in VASP, 4 runs (99 to 102 atoms): 606 to 783 s each on 16 vCPUs (AMD EPYC, Intel Xeon)."]}